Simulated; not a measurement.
{"formula": "V12GaSn3", "space_group": "Pmmm", "property": "magnetocrystalline anisotropy and orbital moments", "method": {"name": "r²SCAN with spin–orbit coupling, in the projected form, by second variation, summed by tetrahedra, without the spins' canting", "program": "dft", "known_error": "On 20 ferromagnetic metals in our tests, given their measured structures and orders, it had the measured easy direction for 16 and the anisotropy constant within a factor of two for 10, but another order can reverse its sign. r²SCAN has no unique form for spins that can tilt. On 60 random magnets with small cells, in the DFT code but with smearing, older PAW data and coarser k-meshes, the spin–orbit part in its multicollinear form, which we trust less, differed from the projected form's by a median of 21%, and had the other sign for 6."}, "notes": ["In the calculated order, spins are opposed in all of the V1–V1 pairs at 2.39 Å and in all of the V3–V3 pairs at 2.41 Å. An element's sites are numbered as they come in the structure. The real crystal's pattern can be another.", "The anisotropy is for 0 K, and includes the dipolar energy. We haven't tested the orbital moments against measurements.", "The remaining notes are on the crystal's structure and ground state.", "r²SCAN can give a metal moments that are too large, or that the real one lacks, and can choose the wrong order."], "caution": "The crystal's structure or ground state is in some doubt; see the notes after the results.", "structure": {"cell": {"a": 4.96, "b": 4.957, "c": 9.965}, "sites": [["V", "2i", 0.2591, 0, 0], ["V", "2j", 0.2482, 0, 0.5], ["V", "2r", 0, 0.5, 0.1207], ["V", "2r", 0, 0.5, 0.3739], ["V", "4v", 0.5, 0.2537, 0.242], ["Ga", "1f", 0.5, 0.5, 0], ["Sn", "1h", 0.5, 0.5, 0.5], ["Sn", "2q", 0, 0, 0.2489]], "relaxed_in": "r²SCAN", "starting_structure": "a calculated one from the Alexandria database"}, "values": {"anisotropy_constant_MJ_per_m3": 0.043, "anisotropy_energy_meV_per_magnetic_atom": 0.0054, "easy_axis": "[1 0 0.51]", "hard_axis": "[1 0 −0.49]", "direction_is_clear_of_the_k_point_error": false, "orbital_moments_μB": {"spins along [1 0 0.51]": {"V1": -0.019, "V2": -0.018, "V3": -0.021, "V4": -0.019, "V5": -0.019}, "spins along b": {"V1": -0.017, "V2": -0.019, "V3": -0.018, "V4": -0.019, "V5": -0.022}}}, "ground_state": {"method": "r²SCAN", "program": "dft", "energy_above_hull_meV_per_atom": 20, "magnetic_order": "antiferromagnetic"}, "notes_on_the_results": {"notes": ["Spin–orbit coupling is added to the collinear state by second variation. In r²SCAN the spin moments within atomic spheres are V1 ±1.25; V2 ±1.38; V3 ±1.33; V4 ±1.43; V5 ±1.34 and ±1.30 μB.", "The easiest direction comes out as [1 0 0.51]. Spins along b cost 0.0054 meV per magnetic atom more, and along [1 0 −0.49], the hardest, 0.0061. The barrier between the first two is K = 0.043 MJ/m³, to within about 0.028 from the k-points and how they are summed. K is too near its error, so which direction is easier isn't settled. The order has less symmetry than the crystal, and these directions are for one of its domains.", "In meV per magnetic atom, the energy along b less that along [1 0 0.51] is made of +0.0067 from spin–orbit coupling in second variation with smearing, −0.0011 from removing the smearing and −0.0002 from the dipolar fields between the atoms (without a sample's shape). Half the change in each element's spin–orbit energy is V +0.0034, Ga −0.0003, Sn +0.0036. That splits what two elements cause together equally between them, and would add up to the first part if second order were exact.", "Orbital moments are means over a site's atoms, projected on orthogonalised (Löwdin) atomic orbitals, in second variation, and positive where parallel to the atom's spin.", "The dipolar part is summed over the spin density of the run without spin–orbit coupling. It leaves out each atom's field on itself, taking an atom to be all the points that lie nearest to it.", "In its projected form, r²SCAN sees the spin density only along the direction that is being tested, so a tilt of the spins away from that direction has no exchange field. Symmetry lets the spins cant when they lie along some of these directions. The projected form leaves out the energy of that canting, which can exceed the whole anisotropy, and reverse its sign.", "The finest k-mesh has 1,280 points. The directions' energies are summed on it by tetrahedra, which have no smearing but converge more slowly with the k-mesh. The density, the spin and orbital moments and the elements' shares have a Gaussian smearing of 0.1 eV. The PAW data and the cutoff, of 429 eV, are the defaults of the DFT code.", "The remaining notes are on the crystal's structure and ground state.", "In its magnetic order, a distortion shifts atoms by up to 0.06 Å, which is averaged out in the structure that is given."]}, "run_times": {"this_property": ["r²SCAN single point (16 atoms, 160 k-points, spin-polarised): 81 s on 16 vCPUs (Intel Xeon).", "NumPy and SciPy, dipolar sum over the spin density: 6 s on 16 vCPUs (Intel Xeon).", "r²SCAN single point with force-theorem magnetic anisotropy, continued from the converged state (16 atoms, 160 k-points, 1,280-point k-mesh for the non-self-consistent bands, spin-polarised): 19 min on 16 vCPUs (Intel Xeon).", "Together these used 5.5 vCPU-hours."]}}